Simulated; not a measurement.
{"formula": "Cs2KLaF6", "space_group": "P2_1/c", "property": "refractive index and optical absorption", "method": {"name": "r²SCAN by independent particles, moved to HSE06's gap, without excitons, local fields, phonons or spin–orbit coupling", "program": "dft", "known_error": "In our tests on 54 crystals with direct gaps over 1.2 eV, it missed the refractive index measured below the gap by 3% on average, while Abbe numbers were about a quarter too high, and absorption near the edge was often only half the measured."}, "notes": ["r²SCAN misplaces the f levels of La, so the transitions from or to them are unreliable.", "The onsets rest on HSE06's gap, which is too narrow in such halides, and leave out excitons, which lower a real edge and so take back part of that error. In our tests on five, that gap lay from 1.5 eV under the measured edge of absorption to 0.3 above it.", "The remaining notes are on the crystal's structure and ground state.", "The gap of a halide in r²SCAN is typically 25 to 35% too narrow, by our tests."], "values": {"refractive_index_at_long_wavelengths": 1.47, "electronic_permittivity": 2.17, "refractive_index_at_589_nm": 1.48, "birefringence_at_long_wavelengths": 0.002, "birefringence_at_589_nm": 0.002, "abbe_number": 82, "onset_of_direct_absorption_at_1_per_μm_eV": 8.75, "onset_above_band_gap_eV": 0.39, "onset_of_direct_absorption_at_10_per_μm_eV": 9.31, "direct_absorption_at_589_nm_per_μm": 0, "efficiency_of_an_ideal_solar_cell_0.5_μm_thick_by_direct_absorption_percent": 0.0}, "structure": {"cell": {"a": 6.844, "b": 6.866, "c": 11.821, "beta": 125.24}, "sites": [["Cs", "4e", 0.2415, 0.0298, 0.7491], ["K", "2a", 0, 0, 0], ["La", "2d", 0.5, 0, 0.5], ["F", "4e", 0.1971, 0.2031, 0.4642], ["F", "4e", 0.2575, 0.733, 0.4589], ["F", "4e", 0.3369, 0.0223, 0.265]], "relaxed_in": "r²SCAN", "starting_structure": "a calculated one from the Alexandria database"}, "ground_state": {"method": "r²SCAN", "program": "dft", "energy_above_hull_meV_per_atom": 20, "magnetic_order": "none"}, "notes_on_the_results": {"notes": ["Every transition is moved up by 1.20 eV, which makes the least direct gap 8.36 eV, as in HSE06. That is also its band gap.", "The transition across r²SCAN's least direct gap, at Γ, is forbidden or nearly so: its Kane energy 2|p|²/m is under 0.01 eV. The first transition at that point whose mean Kane energy is 1 eV or more lies 0.40 eV higher.", "Direct absorption that is under 1 per μm, but can still matter in a thick piece, begins at the least direct gap of 8.36 eV.", "The polarisations' onsets lie close together: their spread, from where one reaches 1 per μm to where all do, is 0.03 eV.", "Up to 15 eV, the mean ε₂, smoothed by 0.1 eV, has peaks of 3.1 at 10.4 eV and 4.1 at 14.4 eV."]}, "run_times": {"this_property": ["HSE06 single point with band energies (20 atoms, 12 k-points, bands at 6 k-points): 15 s on 16 vCPUs (AMD EPYC).", "r²SCAN single point with independent-particle optics (20 atoms, 36 k-points, 18-point k-mesh for the optics, 202 bands, k·p interpolation between the k-points): 1.9 min on 4 vCPUs (Intel Xeon).", "r²SCAN single point with independent-particle optics (20 atoms, 36 k-points, 1 k-point for the optics, 84 empty bands): 42 s on 4 vCPUs (Intel Xeon).", "Together these used 14 vCPU-minutes."]}}